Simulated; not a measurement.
{"formula": "VNiRuGe", "space_group": "I-4m2", "property": "magnetic ground state among collinear orders", "method": {"name": "r²SCAN", "program": "dft", "known_error": "On metals of V to Ni other than oxides and halides in our tests, it told rightly whether a magnet has a net moment or is an antiferromagnet in 82 of 96, made strong magnets' net moments 14% too large on average, and gave moments to 13 of 22 that have no magnetic order. Its competing phases and elements may have used any of our builds. Put on one zero, their energies agreed within 0.13 meV per atom in nine of ten, but about one magnetic run in fifty ended in another state."}, "notes": ["The moments are spins alone, and a site's is that within a sphere whose radius is about 0.4 of its atom's shortest bond.", "The polarisation is averaged over about 0.1 eV.", "Moments that are too large can reverse the polarisation's sign, as they do in iron.", "In our tests r²SCAN made most magnetic metals' net moments too large, a few by over half. A weak moment can be several times too large, and even a large one may not be real."], "caution": "Some of these results are doubtful; see the notes after them.", "structure": {"cell": {"a": 3.803, "c": 7.029}, "sites": [["V", "2a", 0, 0, 0], ["Ni", "2c", 0, 0.5, 0.25], ["Ru", "2d", 0, 0.5, 0.75], ["Ge", "2b", 0, 0, 0.5]], "relaxed_in": "r²SCAN", "starting_structure": "a calculated one from the Alexandria database"}, "values": {"magnetic_order": "ferromagnetic", "kind_of_order_is_decided_in_this_method": true, "net_moment_μB_per_formula_unit": 0.95, "magnetisation_T": 0.22, "site_moments_μB": {"V": 0.67, "Ni": 0.29, "Ru": -0.04}, "spin_polarisation_at_fermi_level_percent": 83, "list_of_orders": [{"order": "parallel spins", "energy_meV_per_magnetic_atom": 0}, {"order": "spins opposed in half of the V–V pairs at 3.80 Å and half at 4.43 Å (0.1 μB on Ni)", "energy_meV_per_magnetic_atom": 23}, {"order": "spins opposed in 1/4 of the Ni–V pairs at 2.59 Å, half of the V–V pairs at 3.80 Å and half at 4.43 Å (0.2 μB on Ni)", "energy_meV_per_magnetic_atom": 25}]}, "ground_state": {"method": "r²SCAN", "program": "dft", "energy_above_hull_meV_per_atom": 61}, "notes_on_the_results": {"notes": ["By their coarse meshes of k-points, the list's energies can be several meV off.", "This is the lowest state found from 11 collinear starts. The list's distances and energies, per V, are from rougher runs with fewer k-points, on the structure relaxed from parallel spins. With the two compared states relaxed and with the full k-points, the best other state lies 19.2 meV per V higher. The list leaves out further states, from +32 up."]}}